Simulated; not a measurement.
{"formula": "SrPuO5", "space_group": "C2/c", "property": "relaxed structure and formation energy", "method": {"name": "r²SCAN", "program": "dft", "known_error": "On compounds of Pa to Cm in our tests, with or without rVV10, it missed over 50 measured formation enthalpies by 0.07 to 0.08 eV per atom and 147 volumes by 2.2% on average."}, "notes": ["A learned potential took the relaxation's first steps, and DFT finished it. No distortion of lower symmetry was looked for, except any that an order of spins or orbitals brings, so the crystal may be unstable against one.", "The values with spin–orbit coupling rest on a further run, with no atom moved and the spins started along c. All the others leave it out. With Pa to Cm we haven't tested the coupling's effect on the formation energy against measurement, and it can differ much between functionals and between programs.", "The hull is built from a list of measured and predicted phases of these elements, in the same method. Most of those were relaxed by a learned potential and then loosely by DFT, which in a few left the potential's cell as it was.", "In our tests the cohesive energies of Th to Cm missed by up to 1 eV per atom.", "The density takes Pu's mass number as 244.", "A label such as O1 counts that element's sites, in the structure's order.", "Our list of phases has no other structure of this formula, so none was compared.", "Plutonium has no stable isotope, so this crystal is radioactive.", "Its two gaps alone don't show whether spin–orbit coupling has inverted the bands.", "With spin–orbit coupling a gap in r²SCAN is usually too narrow, unless the bands are inverted, so it needn't be nearer the real one than the gap without.", "r²SCAN can choose the wrong magnetic order, or give one to a crystal that really has none."], "caution": "Some of these results are doubtful; see the notes after them.", "values": {"formation_energy_eV_per_atom": -2.392, "energy_above_hull_meV_per_atom": 200, "cohesive_energy_eV_per_atom": 5.14, "band_gap_eV": 0.59, "gap_is_direct": false, "least_direct_gap_eV": 0.61, "density_g_per_cm3": 5.68, "volume_Å3_per_atom": 17.2, "magnetic_order": "ferrimagnetic", "kind_of_order_is_decided_in_this_method": true, "net_moment_μB_per_formula_unit": 0.0, "formation_energy_with_spin_orbit_eV_per_atom": -2.495, "band_gap_with_spin_orbit_eV": 0.35, "dimensions_of_bonding": 3, "is_polar": false, "nearest_neighbours_Å": {"Pu–O": 1.83, "Sr–O": 2.5}, "neighbours": {"Sr": "7 O at 2.50 to 2.62 Å [distorted SrO₇ pentagonal bipyramid]", "Pu": "6 O (2 at 1.83, 2 at 1.90 and 2 at 2.15 Å) [PuO₆ octahedron, uneven bonds, angles 84 to 96°]", "O1": "2 Pu at 2.15 Å (151° apart) and 1 Sr at 2.50 Å", "O2": "1 Pu at 1.90 Å and 2 Sr at 2.54 and 2.62 Å", "O3": "1 Pu at 1.83 Å and 1 Sr at 2.51 Å"}, "shortest_distances_of_other_pairs_Å": {"Sr–Pu": 3.68}, "lowest_mixture_of_other_formulas": [{"formula": "SrPuO4", "space_group": "Pbcm", "share_of_atoms": 0.857, "formation_energy_eV_per_atom": -3.02, "structure_is_by_analogy": true}, {"formula": "O2", "space_group": "C2/m", "share_of_atoms": 0.143, "formation_energy_eV_per_atom": -0.028, "structure_is_from": "the Materials Project"}], "energy_above_that_mixture_meV_per_atom": 200}, "structure": {"cell": {"a": 9.599, "b": 6.675, "c": 8.342, "beta": 115.71}, "sites": [["Sr", "4e", 0, 0.4539, 0.25], ["Pu", "4a", 0, 0, 0], ["O", "4e", 0, 0.0798, 0.25], ["O", "8f", 0.0015, 0.2816, 0.9691], ["O", "8f", 0.211, 0.0078, 0.6053]], "relaxed_in": "r²SCAN", "before_relaxation": {"source": "a calculated one from the Alexandria database", "space_group": "C2/c", "cell": {"a": 9.69, "b": 6.783, "c": 8.355, "beta": 115.31}, "sites": [["Sr", "4e", 0, 0.4541, 0.25], ["Pu", "4a", 0, 0, 0], ["O", "4e", 0, 0.0801, 0.25], ["O", "8f", 0.0034, 0.2811, 0.9699], ["O", "8f", 0.2124, 0.0055, 0.6063]]}}, "notes_on_the_results": {"notes": ["Through its 7 O, Sr shares edges with 2 Sr and 2 Pu, and corners with 4 Pu. Through its 6 O, Pu shares edges with 2 Sr, and corners with 4 Sr and 2 Pu (Pu–O–Pu 151°).", "The formation energy is relative to fcc Sr (ferromagnetic in r²SCAN, unlike the real metal; the moments lower that metal by about 8 meV per Sr atom), distorted δ-Pu (not its usual form, antiferromagnetic in r²SCAN, unlike the real metal) and O₂ molecules.", "The band gap is indirect, from Γ to a point near k = (0, 0.52, 0). Both edges of the gap belong to the spin of the positive moments. The least direct gap within one spin lies at Γ. Here k is in the reciprocal axes of the conventional cell.", "Where a spin is spread over several atoms, as here, the gap in r²SCAN was typically about half of HSE06's in our tests."]}, "run_times": {"relaxation_and_ground_state": ["The learned potential PET-OMat, first guess at the structure, which DFT may not use (14 atoms): 8 s on 4 vCPUs (AMD EPYC).", "r²SCAN single point, 3 runs (14 atoms): from 27 s (63 k-points, light settings) to 98 s (63 k-points, spin-polarised, light settings) on 4 vCPUs (Intel Xeon), summing to 2.7 min.", "r²SCAN single point, 4 runs (14 atoms): from 21 s (180 k-points) to 88 s (180 k-points, spin-polarised) on 16 vCPUs (Intel Xeon), summing to 3.6 min.", "r²SCAN relaxation, 3 runs (14 atoms): from 34 s (75 k-points, 5 steps) to 4.3 min (180 k-points, spin-polarised, 6 steps) on 16 vCPUs (Intel Xeon), summing to 8.7 min.", "r²SCAN single point with band energies, 3 runs (14 atoms, spin-polarised): from 48 s (63 k-points, bands at 17 k-points) to 86 s (180 k-points, bands at 170 k-points) on 16 vCPUs (Intel Xeon), summing to 3.4 min.", "r²SCAN+SOC single point with band energies, 2 runs (14 atoms, 63 k-points): 2.4 min (bands at 17 k-points) and 8.2 min (with a search for the band edges over many further k-points) on 16 vCPUs (Intel Xeon).", "Together these used 7.2 vCPU-hours."]}}